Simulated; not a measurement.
{"formula": "C14H11NO3", "space_group": "P2_1", "property": "electric field gradients and quadrupole couplings", "method": {"name": "r²SCAN+rVV10", "program": "dft", "known_error": "In our tests on 74 crystals, 83 quadrupole couplings of various elements lay typically 10% from the measured ones, and within 25% four times in five, though small ones can be far off."}, "notes": ["The gradients are for atoms at rest. Vzz is the tensor's principal value of largest size. A coupling is the size of eQVzz/h, for the isotope's tabulated quadrupole moment Q (Stone, IAEA, INDC(NDS)-0833, 2021). A site's number counts its element's sites in the structure's order.", "Our tests had no ²H, and no ¹⁴N in a molecule. Where water or a CH₃, NH₃ or NH₄ group turns, a measured coupling is an average, and can be far smaller.", "The remaining notes are on the crystal's structure and ground state.", "In a crystal of molecules, the gap in r²SCAN+rVV10 was typically 35 to 45% narrower than by G₀W₀ in our tests."], "caution": "Some of these results are doubtful; see the notes after them.", "values": {"sites": {"C1": {"Vzz_1e21_V_per_m2": 2.93, "asymmetry": 0.15}, "C2": {"Vzz_1e21_V_per_m2": 3.08, "asymmetry": 0.06}, "C3": {"Vzz_1e21_V_per_m2": 3.06, "asymmetry": 0.15}, "C4": {"Vzz_1e21_V_per_m2": 3.01, "asymmetry": 0.15}, "C5": {"Vzz_1e21_V_per_m2": 3.42, "asymmetry": 0.03}, "C6": {"Vzz_1e21_V_per_m2": -1.94, "asymmetry": 0.62}, "C7": {"Vzz_1e21_V_per_m2": 3.06, "asymmetry": 0.09}, "C8": {"Vzz_1e21_V_per_m2": 3.17, "asymmetry": 0.12}, "C9": {"Vzz_1e21_V_per_m2": 2.97, "asymmetry": 0.14}, "C10": {"Vzz_1e21_V_per_m2": 3.36, "asymmetry": 0.83}, "C11": {"Vzz_1e21_V_per_m2": 3.15, "asymmetry": 0.04}, "C12": {"Vzz_1e21_V_per_m2": 2.22, "asymmetry": 0.75}, "C13": {"Vzz_1e21_V_per_m2": 3.06, "asymmetry": 0.13}, "C14": {"Vzz_1e21_V_per_m2": 3.6, "asymmetry": 0.68}, "H1": {"Vzz_1e21_V_per_m2": 2.89, "asymmetry": 0.05, "isotope": "2H", "quadrupole_coupling_size_MHz": 0.2, "highest_NQR_line_MHz": 0.152}, "H2": {"Vzz_1e21_V_per_m2": 2.87, "asymmetry": 0.06, "isotope": "2H", "quadrupole_coupling_size_MHz": 0.199, "highest_NQR_line_MHz": 0.152}, "H3": {"Vzz_1e21_V_per_m2": 2.84, "asymmetry": 0.06, "isotope": "2H", "quadrupole_coupling_size_MHz": 0.196, "highest_NQR_line_MHz": 0.15}, "H4": {"Vzz_1e21_V_per_m2": 2.84, "asymmetry": 0.06, "isotope": "2H", "quadrupole_coupling_size_MHz": 0.196, "highest_NQR_line_MHz": 0.15}, "H5": {"Vzz_1e21_V_per_m2": 2.84, "asymmetry": 0.07, "isotope": "2H", "quadrupole_coupling_size_MHz": 0.196, "highest_NQR_line_MHz": 0.15}, "H6": {"Vzz_1e21_V_per_m2": 2.87, "asymmetry": 0.06, "isotope": "2H", "quadrupole_coupling_size_MHz": 0.198, "highest_NQR_line_MHz": 0.151}, "H7": {"Vzz_1e21_V_per_m2": 2.87, "asymmetry": 0.07, "isotope": "2H", "quadrupole_coupling_size_MHz": 0.198, "highest_NQR_line_MHz": 0.152}, "H8": {"Vzz_1e21_V_per_m2": 2.82, "asymmetry": 0.06, "isotope": "2H", "quadrupole_coupling_size_MHz": 0.195, "highest_NQR_line_MHz": 0.149}, "H9": {"Vzz_1e21_V_per_m2": 2.86, "asymmetry": 0.06, "isotope": "2H", "quadrupole_coupling_size_MHz": 0.197, "highest_NQR_line_MHz": 0.151}, "H10": {"Vzz_1e21_V_per_m2": 2.7, "asymmetry": 0.06, "isotope": "2H", "quadrupole_coupling_size_MHz": 0.187, "highest_NQR_line_MHz": 0.143}, "H11": {"Vzz_1e21_V_per_m2": 2.84, "asymmetry": 0.07, "isotope": "2H", "quadrupole_coupling_size_MHz": 0.196, "highest_NQR_line_MHz": 0.151}, "O1": {"Vzz_1e21_V_per_m2": -22.7, "asymmetry": 0.54, "isotope": "17O", "quadrupole_coupling_size_MHz": 14.0, "highest_NQR_line_MHz": 4.0}, "O2": {"Vzz_1e21_V_per_m2": -21.6, "asymmetry": 0.64, "isotope": "17O", "quadrupole_coupling_size_MHz": 13.4, "highest_NQR_line_MHz": 3.76}, "O3": {"Vzz_1e21_V_per_m2": -20.3, "asymmetry": 0.22, "isotope": "17O", "quadrupole_coupling_size_MHz": 12.5, "highest_NQR_line_MHz": 3.72}, "N": {"Vzz_1e21_V_per_m2": -3.14, "asymmetry": 0.06, "Vzz_axis": "at 61° to its shortest bond (to O)", "isotope": "14N", "quadrupole_coupling_size_MHz": 1.55, "highest_NQR_line_MHz": 1.19}}}, "structure": {"cell": {"a": 8.48, "b": 6.042, "c": 11.259, "beta": 94.14}, "sites": [["C", "2a", 0.036, 0, 0.1968], ["C", "2a", 0.0815, 0.6289, 0.1283], ["C", "2a", 0.0803, 0.0903, 0.8819], ["C", "2a", 0.1261, 0.463, 0.8135], ["C", "2a", 0.1398, 0.8332, 0.1682], ["C", "2a", 0.1836, 0.2577, 0.8529], ["C", "2a", 0.1887, 0.9409, 0.5022], ["C", "2a", 0.2484, 0.7324, 0.4771], ["C", "2a", 0.2509, 0.0599, 0.6001], ["C", "2a", 0.3559, 0.2174, 0.8622], ["C", "2a", 0.3717, 0.6432, 0.55], ["C", "2a", 0.3742, 0.9699, 0.674], ["C", "2a", 0.4346, 0.7621, 0.6479], ["C", "2a", 0.4464, 0.0825, 0.7805], ["H", "2a", 0.0814, 0.16, 0.2265], ["H", "2a", 0.093, 0.0108, 0.445], ["H", "2a", 0.1265, 0.9319, 0.9136], ["H", "2a", 0.1616, 0.4997, 0.1037], ["H", "2a", 0.2082, 0.5909, 0.7905], ["H", "2a", 0.1989, 0.641, 0.4002], ["H", "2a", 0.2051, 0.2226, 0.6187], ["H", "2a", 0.2659, 0.8633, 0.1754], ["H", "2a", 0.4196, 0.4818, 0.5311], ["H", "2a", 0.4462, 0.5073, 0.1797], ["H", "2a", 0.47, 0.1926, 0.2946], ["O", "2a", 0.3404, 0.2102, 0.0702], ["O", "2a", 0.4257, 0.7203, -0.0048], ["O", "2a", 0.4515, 0.322, 0.7846], ["N", "2a", 0.4299, 0.2175, 0.9903]], "relaxed_in": "r²SCAN+rVV10", "starting_structure": "a measured one from the Crystallography Open Database"}, "ground_state": {"method": "r²SCAN+rVV10", "program": "dft", "energy_above_hull_meV_per_atom": 359, "magnetic_order": "none"}, "notes_on_the_results": {"notes": ["Among the atoms of N, Vzz lies along 2 different directions.", "By Löwdin's projections, N's p orbital along the axis of Vzz holds 1.15 electrons, and the two across it 1.05 each on average. These counts move charge from anions to cations, so they compare only between sites with like neighbours, and to about 0.03 electron. In our tests an imbalance of under 0.2 electron followed the gradient poorly.", "Where the asymmetry is near 1, Vzz's sign and axis say little.", "The remaining notes are on the crystal's structure and ground state.", "Its volume ends 6% smaller than in the measured structure from which it began. The calculation leaves out thermal and zero-point expansion."]}, "run_times": {"this_property": ["r²SCAN+rVV10 single point with electric field gradients (58 atoms, 72 k-points): 23 s on 16 vCPUs (AMD EPYC).", "r²SCAN+rVV10 single point (58 atoms, 72 k-points): 42 s on 16 vCPUs (AMD EPYC).", "Together these used 17 vCPU-minutes."]}}